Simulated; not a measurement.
{"formula": "C10H6N8", "space_group": "P2_1/c", "property": "electric field gradients and quadrupole couplings", "method": {"name": "r²SCAN+rVV10", "program": "dft", "known_error": "In our tests on 74 crystals, 83 quadrupole couplings of various elements lay typically 10% from the measured ones, and within 25% four times in five, though small ones can be far off."}, "notes": ["The gradients are for atoms at rest. Vzz is the tensor's principal value of largest size. A coupling is the size of eQVzz/h, for the isotope's tabulated quadrupole moment Q (Stone, IAEA, INDC(NDS)-0833, 2021). A site's number counts its element's sites in the structure's order.", "Our tests had no ²H, and no ¹⁴N in a molecule. Where water or a CH₃, NH₃ or NH₄ group turns, a measured coupling is an average, and can be far smaller."], "caution": "The crystal's structure or ground state is in some doubt; see the notes after the results.", "values": {"sites": {"C1": {"Vzz_1e21_V_per_m2": 2.74, "asymmetry": 0.51}, "C2": {"Vzz_1e21_V_per_m2": 2.44, "asymmetry": 0.5}, "C3": {"Vzz_1e21_V_per_m2": 3.39, "asymmetry": 0.58}, "C4": {"Vzz_1e21_V_per_m2": 3.1, "asymmetry": 0.57}, "C5": {"Vzz_1e21_V_per_m2": 3.25, "asymmetry": 0.59}, "H1": {"Vzz_1e21_V_per_m2": 2.76, "asymmetry": 0.07, "isotope": "2H", "quadrupole_coupling_size_MHz": 0.191, "highest_NQR_line_MHz": 0.146}, "H2": {"Vzz_1e21_V_per_m2": 2.78, "asymmetry": 0.07, "isotope": "2H", "quadrupole_coupling_size_MHz": 0.192, "highest_NQR_line_MHz": 0.148}, "H3": {"Vzz_1e21_V_per_m2": 2.7, "asymmetry": 0.07, "isotope": "2H", "quadrupole_coupling_size_MHz": 0.186, "highest_NQR_line_MHz": 0.143}, "N1": {"Vzz_1e21_V_per_m2": -11.8, "asymmetry": 0.23, "Vzz_axis": "at 68° to its shortest bond (to N)", "isotope": "14N", "quadrupole_coupling_size_MHz": 5.85, "highest_NQR_line_MHz": 4.72}, "N2": {"Vzz_1e21_V_per_m2": -11.7, "asymmetry": 0.23, "Vzz_axis": "at 68° to its shortest bond (to N)", "isotope": "14N", "quadrupole_coupling_size_MHz": 5.77, "highest_NQR_line_MHz": 4.66}, "N3": {"Vzz_1e21_V_per_m2": -10.7, "asymmetry": 0.44, "Vzz_axis": "at 57° to its shortest bond (to C)", "isotope": "14N", "quadrupole_coupling_size_MHz": 5.28, "highest_NQR_line_MHz": 4.54}, "N4": {"Vzz_1e21_V_per_m2": -10.4, "asymmetry": 0.47, "Vzz_axis": "at 58° to its shortest bond (to C)", "isotope": "14N", "quadrupole_coupling_size_MHz": 5.14, "highest_NQR_line_MHz": 4.46}}}, "structure": {"cell": {"a": 12.845, "b": 5.433, "c": 6.732, "beta": 91.53}, "sites": [["C", "4e", 0.0938, 0.0049, 0.0665], ["C", "4e", 0.2025, 0.0063, 0.141], ["C", "4e", 0.2655, 0.7017, 0.6193], ["C", "4e", 0.3382, 0.2076, 0.2891], ["C", "4e", 0.4018, 0.0037, 0.2629], ["H", "4e", 0.2334, 0.6298, 0.057], ["H", "4e", 0.3685, 0.1256, 0.8578], ["H", "4e", 0.4833, 0.0088, 0.3105], ["N", "4e", 0.0295, 0.1812, 0.1292], ["N", "4e", 0.0665, 0.6755, 0.4396], ["N", "4e", 0.2389, 0.2107, 0.2282], ["N", "4e", 0.3652, 0.7023, 0.6785]], "relaxed_in": "r²SCAN+rVV10", "starting_structure": "a measured one from the Crystallography Open Database"}, "ground_state": {"method": "r²SCAN+rVV10", "program": "dft", "energy_above_hull_meV_per_atom": 371, "magnetic_order": "none"}, "notes_on_the_results": {"notes": ["By Löwdin's projections, N1's p orbital along the axis of Vzz holds 1.59 electrons, and the two across it 1.04 each on average; N2's p orbital along the axis of Vzz holds 1.59 electrons, and the two across it 1.04 each on average; N3's p orbital along the axis of Vzz holds 1.62 electrons, and the two across it 1.11 each on average. These counts move charge from anions to cations, so they compare only between sites with like neighbours, and to about 0.03 electron. In our tests such counts followed large changes of a gradient, but not always those of about 10%.", "The remaining notes are on the crystal's structure and ground state.", "In our tests on crystals of molecules, so narrow a gap in r²SCAN+rVV10 was typically 25 to 40% narrower than HSE06's, which may itself be too narrow."]}, "run_times": {"this_property": ["r²SCAN+rVV10 single point with electric field gradients (48 atoms, 80 k-points): 14 s on 16 vCPUs (Intel Xeon).", "r²SCAN+rVV10 single point (48 atoms, 80 k-points): 27 s on 16 vCPUs (Intel Xeon).", "Together these used 11 vCPU-minutes."]}}